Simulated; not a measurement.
{"formula": "YSc2N3", "space_group": "Immm", "property": "lattice thermal conductivity", "of": {"temperature_K": 300}, "method": {"name": "the phonons' Boltzmann equation with three-phonon, four-phonon and isotope scattering, and wave-like tunnelling between branches, on forces from r²SCAN", "program": "The DFT code, phono3py 4.13 and FourPhonon 1.3, with our own scripts for the force constants", "known_error": "In our test of r²SCAN near 300 K on 44 crystals that are bonded in three dimensions, it lay typically 13% above single crystals' measured values and 50% above polycrystals', and one in ten was off by a factor of 2."}, "notes": ["Y and Sc are ordered here on sites with like surroundings, over which a real sample may mix them at random. The conductivity is the ordered model's. Scattering by disorder is left out, so the disordered alloy's may be several times lower, above all where it mixes unlike masses.", "The conductivity is a mean over directions, for the perfect lattice as it is at 0 K, whether or not that survives to this temperature.", "The force constants were fitted to the forces in 156 randomly displaced supercells, with Born charges found by perturbation theory with r²SCAN.", "The strongest bonds set the cubic forces' share, which says little of a loosely held atom.", "The carriers' medians are weighted by the heat that each mode carries, and that of the free path needn't be the product of the other two. These medians follow whichever modes still carry the heat, so more scattering can raise them.", "Branches are counted from the lowest at each wavevector.", "The phonons' mesh has 2,210 wavevectors, and a listed mode's share of the heat is that of all its equivalent wavevectors together. The modes nearest Γ also stand for the longer waves that the mesh misses, so their shares, and those of the lowest frequencies, depend on the mesh.", "Tunnelling between branches is in the conductivity, and is left out of the shares of the heat and of the medians.", "The grains' walls are taken to scatter every phonon. The values by axis within one grain have the bulk crystal's tunnelling.", "An element's sites are numbered in the order in which the structure lists them.", "Wavevectors q are in the reciprocal axes of the conventional cell."], "caution": "The crystal's structure or ground state is in some doubt; see the notes after the results.", "values": {"conductivity_W_per_m_K": 11, "conductivity_by_axis_W_per_m_K": {"a": 13, "b": 11, "c": 9.5}, "isotopically_pure_conductivity_W_per_m_K": 11, "conductivity_in_100_nm_grains_W_per_m_K": 7.3, "conductivity_by_axis_within_one_100_nm_grain_W_per_m_K": {"a": 9.0, "b": 6.9, "c": 6.1}, "frequency_below_which_heat_is_carried_in_100_nm_grains_cm-1": {"50%": 159, "90%": 349}, "percent_of_heat_by_the_lowest_three_branches_in_100_nm_grains": 57, "lattice_thermal_diffusivity_mm2_per_s": 4.2, "isochoric_heat_capacity_MJ_per_m3_K": 2.62, "heat_carriers": {"median_free_path_nm": 30, "median_speed_km_per_s": 4.6, "median_lifetime_ps": 5.3, "percent_of_heat_capacity_that_carries_half_the_heat": 0.91}, "frequency_below_which_heat_is_carried_cm-1": {"50%": 110, "90%": 315}, "percent_of_heat_by_frequency_cm-1": {"0 to 50": 19, "50 to 100": 27, "100 to 150": 17, "150 to 200": 9, "200 to 250": 7, "250 to 300": 8, "300 to 350": 6, "350 to 400": 2, "over 400": 4}, "percent_of_heat_by_branch": {"1": 16, "2": 33, "3": 22, "4": 2, "5": 2, "6": 3, "7 to 18": 22}, "modes_that_carry_the_most_heat": [{"branch": 2, "at": "q = (0, 1/13, 0)", "equivalent_wavevectors": 2, "frequency_cm-1": 30, "speed_km_per_s": 5.4, "lifetime_ps": 150, "percent_of_heat": 3.4}, {"branch": 2, "at": "q = (1/17, 1/13, 1/5)", "equivalent_wavevectors": 8, "frequency_cm-1": 57, "speed_km_per_s": 5.1, "lifetime_ps": 43, "percent_of_heat": 3.1}, {"branch": 1, "at": "q = (0, 1/13, 0)", "equivalent_wavevectors": 2, "frequency_cm-1": 30, "speed_km_per_s": 5.3, "lifetime_ps": 140, "percent_of_heat": 2.9}, {"branch": 2, "at": "q = (1/17, 0, 0)", "equivalent_wavevectors": 2, "frequency_cm-1": 33, "speed_km_per_s": 5.4, "lifetime_ps": 110, "percent_of_heat": 2.8}, {"branch": 2, "at": "q = (1/17, 0, 1/5)", "equivalent_wavevectors": 4, "frequency_cm-1": 49, "speed_km_per_s": 5.2, "lifetime_ps": 60, "percent_of_heat": 2.5}, {"branch": 2, "at": "q = (0, 0, 1/5)", "equivalent_wavevectors": 2, "frequency_cm-1": 37, "speed_km_per_s": 5.3, "lifetime_ps": 82, "percent_of_heat": 2.3}, {"branch": 3, "at": "q = (1/17, 1/13, 0)", "equivalent_wavevectors": 4, "frequency_cm-1": 72, "speed_km_per_s": 8.8, "lifetime_ps": 20, "percent_of_heat": 2.2}, {"branch": 3, "at": "q = (0, 1/13, 1/5)", "equivalent_wavevectors": 4, "frequency_cm-1": 78, "speed_km_per_s": 8.7, "lifetime_ps": 19, "percent_of_heat": 2.2}], "heat_capacity_weighted_anharmonic_linewidth_percent_of_frequency": 2.3, "cubic_forces_at_classical_thermal_displacements_percent_of_harmonic": 11, "four_phonon_percent_of_heat_carrying_phonons_scattering": 10, "tunnelling_percent_of_conductivity": 4}, "structure": {"cell": {"a": 3.27, "b": 4.663, "c": 9.843}, "sites": [["Y", "2a", 0, 0, 0], ["Sc", "4i", 0, 0, 0.3315], ["N", "2d", 0.5, 0, 0.5], ["N", "4j", 0.5, 0, 0.1762]], "relaxed_in": "r²SCAN", "starting_structure": "a calculated one from the Alexandria database"}, "ground_state": {"method": "r²SCAN", "program": "dft", "energy_above_hull_meV_per_atom": 62, "magnetic_order": "none"}, "notes_on_the_results": {"notes": ["The conductivity would be 12% higher without four-phonon scattering, and 2% lower in the relaxation-time approximation.", "Our own correction for the longest sound waves, which phono3py's mesh samples poorly, gives 12% of the conductivity.", "Tunnelling isn't calculated again for the mean values without four-phonon scattering, with one isotope of each element and in grains, but is held at 0.40 W/(m K).", "By the fitted force constants, the lowest optical mode at Γ is 161 cm⁻¹, moving the atoms mostly along a, with 66% of its kinetic energy on N (61% on N1) and 32% on Sc; and the lowest mode of the waves that double the cell, at the zone-boundary point q = (0, 0, 1), is 125 cm⁻¹, moving the atoms mostly along a, with 80% of its kinetic energy on Y and 17% on Sc.", "A separate calculation of its harmonic spectrum, by frozen waves, found no imaginary mode at its own wavevectors.", "The remaining notes are on the crystal's structure and ground state.", "In r²SCAN, a gap as narrow as this crystal's is often half the real one, or less."]}, "run_times": {"this_property": ["Drawing of randomly displaced supercells: 1 s on 4 vCPUs (AMD EPYC).", "r²SCAN single point, 150 runs: from 9 s (18 atoms, 100 k-points) to 35 s (30 atoms, 120 k-points) on 16 vCPUs (AMD EPYC), summing to 41 min.", "r²SCAN single point, 10 runs (18 atoms): from 29 s to 37 s (both of those: 75 k-points) on 4 vCPUs (AMD EPYC), summing to 5.6 min.", "r²SCAN DFPT permittivity and Born charges with their ground state (6 atoms, 320 k-points, 2,160-point k-mesh for the density and further k-points of its own for the field's response): 55 s on 16 vCPUs (AMD EPYC).", "phono3py and FourPhonon, phonon Boltzmann transport with three-phonon scattering and randomly sampled four-phonon processes, after a fit of force constants to given forces (6 atoms, 2,210 three-phonon q-points): 5.5 min on 16 vCPUs (AMD EPYC).", "Together these used 13 vCPU-hours."]}}